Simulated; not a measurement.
{"formula": "Ba5In5Sn", "space_group": "P-6m2", "property": "plasma frequency and Fermi velocity", "method": {"name": "r²SCAN", "program": "The DFT code and BoltzTraP2 26.3.1", "known_error": "In our tests on 28 metals, its plasma frequencies missed the measured ones by 13% in the median and were mostly too high, most of all in the magnets Fe and FeSn, at 1.7 and 2.6 times the measured."}, "notes": ["BoltzTraP2 interpolated the bands from 135 irreducible k-points. The sums over the Fermi surface are at 300 K, without spin–orbit coupling. The plasma frequency is Drude's, unscreened. All electrons are taken to have one mean free path λ, which isn't calculated. Correlations that make electrons heavier are left out."], "values": {"plasma_frequency_eV": 1.95, "rms_fermi_velocity_1e5_m_per_s": 3.87, "resistivity_times_mean_free_path_1e-16_ohm_m2": 54.3, "lowest_plasma_frequency_eV": 1.66, "highest_plasma_frequency_eV": 2.08, "resistivity_times_mean_free_path_along_best_axis_1e-16_ohm_m2": 49.5, "resistivity_times_mean_free_path_along_worst_axis_1e-16_ohm_m2": 67.4}, "structure": {"cell": {"a": 6.328, "c": 11.552}, "sites": [["Ba", "1a", 0, 0, 0], ["Ba", "2h", "1/3", "2/3", 0.3231], ["Ba", "2i", "2/3", "1/3", 0.1982], ["In", "2g", 0, 0, 0.3026], ["In", "3k", 0.8245, 0.1755, 0.5], ["Sn", "1c", "1/3", "2/3", 0]], "relaxed_in": "r²SCAN", "starting_structure": "a calculated one from the Alexandria database"}, "ground_state": {"method": "r²SCAN", "program": "dft", "energy_above_hull_meV_per_atom": 38, "magnetic_order": "none"}, "notes_on_the_results": {"notes": ["The plasma frequency is 2.08 eV in the ab plane and 1.66 along c, with a root mean square of 1.95. On their own k-mesh, these sums have 0.35 states per eV and atom at the Fermi level.", "The resistivity times λ is 49.5 × 10⁻¹⁶ Ω m² in the ab plane and 67.4 along c, with a harmonic mean of 54.3."]}, "run_times": {"this_property": ["r²SCAN single point with band energies (11 atoms, 196 k-points, bands at 30 k-points): 38 s on 4 vCPUs (AMD EPYC).", "r²SCAN single point with band energies, 4 runs (11 atoms, 196 k-points): from 15 s (bands at 135 k-points) to 41 s (bands at 320 k-points) on 16 vCPUs (AMD EPYC), summing to 1.9 min.", "BoltzTraP2, band interpolation and Boltzmann transport, 3 runs (11 atoms, 6 bands): from 2 s (64 irreducible k-points) to 3 s (135 irreducible k-points) on 4 vCPUs (AMD EPYC), summing to 8 s.", "Together these used 33 vCPU-minutes."]}}